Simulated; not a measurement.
{"formula": "Y2IrPt3Ga4", "space_group": "P-4m2", "property": "optical response and colour of a metal", "method": {"name": "r²SCAN", "program": "dft", "known_error": "In our tests on 21 metals, its reflectance near 633 nm missed the measured one by 4 percentage points in the median, but by 19 to 28 in copper, TiN and AuAl₂, and in an earlier test by 38 in VN."}, "notes": ["The spectrum is that of independent particles, without local fields or spin–orbit coupling. The free electrons' damping isn't calculated, but taken as 0.1 eV. The transitions between bands are smeared by 0.1 eV, and their lifetimes, which would smooth peaks and dips, are left out.", "A reflectance is a flat surface's at normal incidence, and the colour is that of its mirror reflection in daylight. They and ε are means over polarisations. The film is free-standing and has that mean ε, and the sunlight is AM1.5G. The sphere is far smaller than the wavelength, and a value for a range is a mean over photon energy.", "The lowest plasmon is taken as the first energy at which ε₁ rises through zero with an ε₂ under 2, or under 5 if that zero is sharp. The strongest peak of energy loss can lie far higher. Over 8 eV ε₁ often grazes zero, so the plasmon can be many eV wide, and another zero could have counted. Its energy hasn't been tested against measurement."], "structure": {"cell": {"a": 4.159, "c": 10.511}, "sites": [["Y", "2g", 0, 0.5, 0.2424], ["Ir", "1a", 0, 0, 0], ["Pt", "1b", 0.5, 0.5, 0], ["Pt", "2g", 0, 0.5, 0.6372], ["Ga", "1c", 0.5, 0.5, 0.5], ["Ga", "1d", 0, 0, 0.5], ["Ga", "2g", 0, 0.5, 0.8697]], "relaxed_in": "r²SCAN", "starting_structure": "a calculated one from the Alexandria database"}, "values": {"unscreened_plasma_energy_of_free_electrons_eV": 4.49, "least_unscreened_plasma_energy_over_polarisations_eV": 3.81, "polarisation_of_plasmon_and_onset": "across c", "lowest_plasmon_eV": 14.5, "interband_onset_eV": null, "reflectance_percent": {"450 nm": 47, "550 nm": 53, "633 nm": 52, "650 nm": 54}, "permittivity_at_633_nm": {"ε1": -1.9, "ε2": 14}, "interband_ε2": {"0.5 eV": 63, "0.75 eV": 50, "1 eV": 36, "1.25 eV": 25, "1.5 eV": 19, "2 eV": 14, "3 eV": 9.2, "5 eV": 6.7}, "plasmonic_quality_−ε1/ε2_at_633_nm": 0.14, "colour_CIELAB": {"L*": 77, "a*": -2, "b*": 5, "C*": 5}, "sunlight_absorbed_by_an_opaque_piece_percent": 40, "daylight_through_a_10_nm_film_percent": 30, "width_of_hyperbolic_range_eV": 0.0, "absorption_of_a_small_sphere_in_water_um2_per_um3": {"400 to 700 nm": 21, "700 to 1350 nm": 5.6}, "mean_interband_ε2_from_800_to_2500_nm": 37}, "ground_state": {"method": "r²SCAN", "program": "dft", "energy_above_hull_meV_per_atom": 5, "magnetic_order": "none"}, "notes_on_the_results": {"notes": ["The free electrons' plasma energy is 4.49 eV (4.8 across c and 3.8 along c). The plasmon is given for light polarised across c, where the crystal conducts best. That polarisation's ε₁ first rises through zero at 1.95 eV, but with an ε₂ of 16 that is too damped to count as a plasmon. The lowest zero that is sharp, or has little loss, is the plasmon at 14.50 eV.", "For light polarised across c, the ε₂ of the transitions between bands is already over 1 at 0.3 eV, the lowest energy that is looked at, so no onset is given. A clear window, in which it stays under 1 just above the plasmon, is looked for only where the plasmon lies under 5 eV.", "At 633 nm, depending on the polarisation, it reflects 50% across c and 57% along c, a contrast of 8 points by the unrounded values.", "The absorption of a small sphere of it in water has no strong, clear peak between 0.5 and 5 eV, but rises to 62 μm² per μm³ by 5 eV. The sphere's plasmon needs ε₁ near −3.5 and a small ε₂.", "From 2.82 eV to 4.28 eV, ε₁ is negative for one polarisation and positive for another, and that is the widest of several such stretches. But to count as hyperbolic it has to be larger in size than ε₂ in both, and no such range is 0.05 eV wide. Within that stretch it comes nearest at 2.96 eV, where ε is −2.7 + 11i across c and 1.7 + 7.0i along c."]}, "run_times": {"this_property": ["r²SCAN single point with independent-particle optics (10 atoms, 324 k-points, 162-point k-mesh for the optics, 160 bands, k·p interpolation between the k-points): 2.2 min on 4 vCPUs (AMD EPYC)."]}}